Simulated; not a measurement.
{"formula": "TiP2O6F2", "space_group": "P-3m1", "property": "refractive index and optical absorption", "method": {"name": "r²SCAN+rVV10 by independent particles, moved to HSE06's gap, without excitons, local fields, phonons or spin–orbit coupling", "program": "dft", "known_error": "In our tests on 54 crystals with direct gaps over 1.2 eV, it missed the refractive index measured below the gap by 3% on average, while Abbe numbers were about a quarter too high, and absorption near the edge was often only half the measured."}, "notes": ["Local fields would lower the index and the absorption most for light polarised perpendicular to its layers. In our tests on four layered semiconductors, that index less the one within the layers was 0.2 to 0.6 too high, so a large birefringence may be half the real one, and a small one many times too small or of the wrong sign.", "The onsets share the error of HSE06's gap. In our tests on 35 oxides of early transition metals to which it gave over 4 eV, HSE06's gap was always wider than the measured one, mostly an edge of absorption, by 1.0 eV on average.", "The remaining notes are on the crystal's structure and ground state.", "The gap in r²SCAN+rVV10 is typically 20 to 30% too narrow, by our tests."], "structure": {"cell": {"a": 5.239, "c": 5.781}, "sites": [["Ti", "1a", 0, 0, 0], ["P", "2d", "1/3", "2/3", 0.2616], ["O", "6i", 0.173, 0.827, 0.1934], ["F", "2d", "1/3", "2/3", 0.5293]], "relaxed_in": "r²SCAN+rVV10", "starting_structure": "a calculated one, made by putting other elements into a structure from the Materials Project or the Crystallography Open Database and relaxing it with the learned potential PET-OMat"}, "values": {"refractive_index_at_long_wavelengths": 1.74, "electronic_permittivity": 3.02, "refractive_index_at_589_nm": 1.78, "refractive_index_at_589_nm_by_polarisation": {"across c": 1.82, "along c": 1.69}, "birefringence_at_long_wavelengths": 0.109, "birefringence_at_589_nm": 0.125, "abbe_number": 25, "onset_of_direct_absorption_at_1_per_μm_eV": 4.51, "onset_above_band_gap_eV": 0.43, "onset_of_direct_absorption_at_10_per_μm_eV": 4.86, "direct_absorption_at_589_nm_per_μm": 0, "efficiency_of_an_ideal_solar_cell_0.5_μm_thick_by_direct_absorption_percent": 0.0}, "ground_state": {"method": "r²SCAN+rVV10", "program": "dft", "energy_above_hull_meV_per_atom": 0, "magnetic_order": "none"}, "notes_on_the_results": {"notes": ["Every transition is moved up by 1.28 eV, which makes the least direct gap 4.08 eV, as in HSE06. That is also its band gap.", "The transition across r²SCAN+rVV10's least direct gap, at Γ, is forbidden or nearly so: its Kane energy 2|p|²/m is under 0.01 eV. The first transition at that point whose mean Kane energy is 1 eV or more lies 0.83 eV higher.", "Direct absorption that is under 1 per μm, but can still matter in a thick piece, begins at the least direct gap of 4.08 eV.", "Some polarisation reaches 1 per μm at 4.50 eV, and at 4.58 eV all of them do, a spread of 0.08 eV. By axis, it is first reached at 4.50 eV across c and 4.58 eV along c.", "Up to 11 eV, the mean ε₂, smoothed, has 5 peaks, of which the lowest in energy and the most prominent are 3.0 at 5.0 eV, 5.6 at 5.6 eV, 2.0 at 6.5 eV and 1.9 at 9.2 eV."]}, "run_times": {"this_property": ["HSE06 single point with band energies (11 atoms, 100 k-points, bands at 1 k-point): 44 s on 16 vCPUs (Intel Xeon).", "r²SCAN+rVV10 single point with independent-particle optics, 2 runs (11 atoms, 135 k-points): 13 s (1 k-point for the optics, 23 empty bands) and 4.2 min (37 empty bands) on 4 vCPUs (Intel Xeon).", "Together these used 29 vCPU-minutes."]}}